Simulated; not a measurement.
{"formula": "MgRuIn4", "space_group": "I4/mcm", "property": "electric field gradients and quadrupole couplings", "method": {"name": "r²SCAN", "program": "dft", "known_error": "In our tests on 74 crystals, 83 quadrupole couplings of various elements lay typically 10% from the measured ones, and within 25% four times in five, though small ones can be far off."}, "notes": ["The gradients are for atoms at rest. Vzz is the tensor's principal value of largest size. A coupling is the size of eQVzz/h, for the isotope's tabulated quadrupole moment Q (Stone, IAEA, INDC(NDS)-0833, 2021).", "Spin–orbit coupling is left out, which can move the gradients at and beside In. In our tests it moved some heavy elements' by next to nothing, and Bi's in Bi₂Se₃ by over half."], "caution": "Some of these results are doubtful; see the notes after them.", "values": {"sites": {"Mg": {"Vzz_1e21_V_per_m2": -2.7, "asymmetry": 0.0, "isotope": "25Mg", "quadrupole_coupling_size_MHz": 13.0, "highest_NQR_line_MHz": 3.89}, "Ru": {"Vzz_1e21_V_per_m2": 4.33, "asymmetry": 0.0, "isotope": "101Ru", "quadrupole_coupling_size_MHz": 48.1, "highest_NQR_line_MHz": 14.4}, "In": {"Vzz_1e21_V_per_m2": -15.8, "asymmetry": 0.87, "Vzz_axis": "at right angles to c", "isotope": "115In", "quadrupole_coupling_size_MHz": 294, "highest_NQR_line_MHz": 45.9}}}, "structure": {"cell": {"a": 6.862, "c": 11.05}, "sites": [["Mg", "4c", 0, 0, 0], ["Ru", "4a", 0, 0, 0.25], ["In", "16l", 0.1622, 0.6622, 0.1419]], "relaxed_in": "r²SCAN", "starting_structure": "a calculated one from the Alexandria database"}, "ground_state": {"method": "r²SCAN", "program": "dft", "energy_above_hull_meV_per_atom": 83, "magnetic_order": "none"}, "notes_on_the_results": {"notes": ["By Löwdin's projections, In's p orbital along the axis of Vzz holds 0.84 electrons, and the two across it 0.63 each on average. These counts move charge from anions to cations, so they compare only between sites with like neighbours, and to about 0.03 electron. In our tests such counts followed large changes of a gradient, but not always those of about 10%.", "At Mg and Ru, a coarser mesh of k-points may change the gradient by up to a quarter, or by 0.04 × 10²¹ V/m² where it is small.", "Where the asymmetry is near 1, Vzz's sign and axis say little."]}, "run_times": {"this_property": ["r²SCAN single point with electric field gradients (12 atoms, 800 k-points): 13 s on 16 vCPUs (AMD EPYC).", "r²SCAN single point with electric field gradients (12 atoms, 7×7×7 k-mesh): 12 s on 4 vCPUs (AMD EPYC).", "r²SCAN single point (12 atoms, 7×7×7 k-mesh): 17 s on 4 vCPUs (AMD EPYC).", "Together these used 5.4 vCPU-minutes."]}}